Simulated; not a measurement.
{"material": "amorphous SiO₂/largely crystalline HfO₂ with an oxide layer of 50% Ge and 50% V, at 3.6×10¹⁴ cations/cm²", "family": "thinner and thicker dipole layers between amorphous silica and largely crystalline hafnia", "design": {"dopant": "V", "codopant": "Ge", "share": 50, "cations": 4}, "added_cations_1e14_per_cm2": {"Ge": 1.81, "V": 1.81}, "method": "Learned potentials made this structure. NEP89 quenched the two films, and PET-MAD relaxed them, and then, with every mass set to 25 u, melted the middle of the stack at 5000 K, held it at 3200 K for 4.5 ps, cooled it to 1400 K in 9 ps and then to 100 K, and relaxed it. r²SCAN at 500 eV (PAW, Γ point, dipole correction) then relaxed it for up to 12 steps, towards 0.12 eV/Å. Atoms tagged 0 stayed where the potentials put them, and those tagged 2 moved as one body. The undoped stacks' and crystalline oxides' values were calculated beforehand in the DFT code, with the same PAW files. A threshold shift is the vacuum step of a blank, which is the same stack with a layer of HfO₂, less this stack's. The blank's layer has as many cations as this one. What HSE06 adds to the blank is taken from a blank with eight. No cell was tested for whether bonds still join the silica to the hafnia.", "check_against_measurements": "At this dose the method failed its check. With La, Al and Y, mean shifts from the blank were 0.165 V off, where predicting no shift gives 0.166, though the three came out in the measured order. From the stack with no layer, which wasn't the check's zero, they were 0.05 V off. The measured values were interpolated or scaled from other doses, and the other elements and quantities are unchecked at this one. No measured shift was compared for Ge. No measured shift was compared for V.", "limits": "There is no silicon channel, gate metal or fixed charge, and the layer was put at the interface by hand. The potentials have no explicit long-range electrostatics. PET-MAD's energies favour large dipoles more than r²SCAN's do, so it probably exaggerates differences between layers. The slab's free faces can set its gap. The melt's height is fixed by an assumed volume for each oxide, which the added thickness mostly repeats.", "note": "This is one small glass. Its step scatters from glass to glass by 0.6 to 1.2 V, depending on the layer, so only the mean of many is a prediction. A state's shares are as the DFT code divides it among the atoms, and another division would give other shares.", "zero_of_the_shifts": "The blank only adds HfO₂ to HfO₂, which should shift nothing, yet its vacuum step lies 0.21 ± 0.05 V from that of the stack with no layer, for an unknown cause. So the zero of these shifts is unsure by about that much, and those from the blank were mostly more negative than the measured ones. This layer's mean shift is negative from the blank and positive from the stack with no layer, so the calculation doesn't show which way it moves a threshold.", "threshold_shift_of_all_cells_V": {"mean": -0.14, "standard_error": 0.072, "cells": 121, "mean_from_the_stack_with_no_layer": 0.063}, "r2SCAN": {"vacuum_step_hafnia_less_silica_eV": -0.83, "slab_gap_eV": 1.925, "highest_filled_state_shares": {"Si": 0.0, "O": 0.95, "Hf": 0.05, "Ge": 0.0, "V": 0.0}, "lowest_empty_state_shares": {"Si": 0.0, "O": 0.26, "Hf": 0.02, "Ge": 0.0, "V": 0.72}, "threshold_shift_V": -0.702, "largest_force_left_eV_per_angstrom": 0.11, "dopants": {"Ge": {"effective_coordination_number": 3.88, "oxygen_bond_angstrom": 1.758, "share_of_its_oxygens_on_Si": 0.12, "share_of_its_oxygens_on_Hf": 0.75}, "V": {"effective_coordination_number": 3.93, "oxygen_bond_angstrom": 1.739, "share_of_its_oxygens_on_Si": 0.25, "share_of_its_oxygens_on_Hf": 0.38}}, "Si_O_Si_bridges": 46, "oxygens_on_one_Si": 4, "O_O_bonds": 0}, "structure_from_the_learned_potentials": {"cell_angstrom": [10.5, 10.5, 28.0], "elements": "Si O O Si O O O O O O O O O O Si O O O O Si O Si O Si O O O Si O O Si O Si Si O O O O O Si O O Si Si Si Si Si O O O O O O Si Si O O O Si Si Si Si O O O O O O Si Si O O O O Hf O O Hf Hf O O Hf O O O O O Hf Hf O O Hf Hf O O Hf O O O O O Hf O O O Hf Hf Hf O O Hf O O O Hf O O O O O O O O Hf O Hf Hf Hf Hf O O O O O O O O Hf Hf Hf Hf O O O O O O Ge V O O Ge V O O O O", "tags": "1001111100110100100000001010110110011001000101000001100100111100111110012212212222211111122211212111212122211212122211221122112121112212122211111111111111111", "positions_angstrom": [[5.578, 5.223, 9.845], [6.033, 1.217, 6.259], [3.886, 8.082, 8.575], [2.1, 5.826, 12.94], [1.081, 1.178, 11.894], [10.102, 6.783, 11.41], [10.176, 0.414, 9.782], [6.924, 4.437, 10.133], [4.447, 2.524, 7.985], [1.002, 2.716, 5.222], [2.924, 2.852, 12.311], [7.477, 2.026, 10.941], [8.086, 0.843, 7.945], [1.417, 7.85, 9.666], [3.244, 1.565, 8.515], [6.092, 9.52, 7.791], [1.068, 4.803, 12.188], [9.304, 9.105, 7.994], [6.905, 5.936, 5.987], [1.547, 9.244, 5.826], [5.449, 5.414, 8.238], [9.769, 4.477, 8.455], [0.288, 3.91, 7.354], [2.596, 6.413, 5.949], [6.384, 0.007, 12.252], [10.462, 9.365, 5.547], [7.827, 9.984, 10.121], [6.982, 0.121, 6.961], [3.617, 5.233, 12.909], [4.392, 4.374, 10.576], [2.14, 1.703, 5.837], [9.059, 4.194, 11.567], [4.128, 3.902, 12.126], [4.805, 9.402, 8.762], [7.857, 9.764, 5.893], [8.942, 3.246, 9.115], [2.127, 7.204, 12.074], [8.753, 5.523, 7.764], [1.642, 5.239, 5.351], [2.614, 1.482, 11.574], [5.622, 3.816, 6.086], [9.032, 7.354, 5.93], [8.516, 5.862, 6.2], [7.673, 0.49, 11.387], [4.952, 2.414, 6.435], [10.444, 0.177, 11.395], [9.152, 8.893, 6.358], [4.192, 6.049, 5.929], [2.104, 0.169, 5.285], [2.278, 7.878, 5.244], [9.487, 4.816, 5.339], [2.789, 1.801, 10.008], [0.457, 9.201, 11.673], [5.515, 5.344, 6.602], [2.284, 7.912, 8.326], [5.126, 9.448, 10.33], [2.138, 6.531, 7.504], [2.01, 1.713, 7.473], [8.903, 10.348, 8.945], [0.892, 7.758, 11.186], [10.316, 5.174, 11.244], [8.098, 3.432, 10.481], [3.814, 0.082, 8.353], [1.738, 9.137, 7.429], [0.164, 5.064, 9.661], [9.065, 0.442, 12.205], [5.77, 6.625, 10.72], [3.632, 0.284, 12.041], [4.919, 9.835, 11.861], [0.465, 4.179, 5.764], [3.65, 2.209, 5.487], [5.381, 3.078, 12.728], [7.278, 10.161, 22.712], [2.03, 3.15, 22.729], [4.841, 10.246, 17.459], [2.03, 10.154, 22.717], [4.474, 6.647, 22.778], [2.23, 8.606, 18.728], [5.902, 3.15, 21.238], [9.718, 3.154, 22.775], [7.278, 3.157, 22.705], [0.657, 10.155, 21.245], [9.719, 6.657, 22.769], [6.108, 6.507, 18.96], [8.807, 5.208, 15.19], [1.089, 0.796, 16.827], [3.687, 5.333, 17.546], [4.807, 3.45, 17.315], [7.425, 4.98, 18.69], [2.03, 6.657, 22.728], [4.474, 3.145, 22.773], [0.66, 3.156, 21.254], [2.097, 4.683, 18.68], [0.581, 10.069, 14.678], [10.043, 4.905, 20.96], [6.558, 9.454, 14.518], [2.066, 8.402, 20.765], [8.663, 0.516, 17.51], [8.425, 3.202, 18.05], [0.815, 10.071, 19.18], [7.314, 8.404, 20.76], [9.646, 0.652, 15.792], [10.041, 8.406, 20.954], [1.556, 6.671, 18.907], [2.069, 4.907, 20.772], [8.572, 8.405, 22.342], [3.322, 1.397, 22.35], [7.318, 1.451, 18.558], [4.289, 3.111, 15.43], [7.316, 4.912, 20.756], [9.724, 4.153, 16.757], [4.473, 10.147, 22.776], [9.005, 5.699, 17.872], [9.719, 10.155, 22.768], [8.569, 1.405, 22.339], [7.313, 1.406, 20.754], [4.071, 6.905, 15.548], [6.085, 10.352, 19.084], [10.042, 1.408, 20.955], [4.786, 1.398, 20.954], [4.082, 8.236, 18.015], [6.056, 3.299, 19.079], [4.792, 4.901, 20.963], [3.322, 8.397, 22.351], [5.721, 0.757, 14.548], [5.416, 7.027, 17.03], [8.57, 4.905, 22.342], [1.721, 1.355, 18.656], [5.904, 10.151, 21.243], [5.766, 1.595, 17.188], [3.175, 2.873, 18.316], [7.375, 7.964, 12.722], [2.066, 1.41, 20.766], [4.79, 8.399, 20.96], [6.375, 5.638, 13.292], [7.279, 6.656, 22.721], [9.708, 2.559, 15.565], [0.66, 6.656, 21.251], [5.908, 6.651, 21.248], [3.325, 4.898, 22.356], [2.32, 6.489, 16.181], [3.537, 10.261, 15.809], [1.14, 4.814, 16.891], [1.635, 8.383, 16.692], [1.59, 6.101, 14.428], [8.28, 10.085, 14.784], [3.226, 0.021, 18.623], [1.86, 9.993, 15.799], [6.067, 7.058, 12.417], [6.803, 6.938, 15.367], [6.297, 4.982, 16.806], [5.534, 2.471, 14.391], [7.157, 5.258, 15.038], [6.922, 3.482, 14.814], [0.742, 3.158, 19.098], [4.919, 8.528, 12.871], [6.022, 8.987, 16.402]]}, "structure_after_r2SCAN": {"cell_angstrom": [10.5, 10.5, 28.0], "elements": "Si O O Si O O O O O O O O O O Si O O O O Si O Si O Si O O O Si O O Si O Si Si O O O O O Si O O Si Si Si Si Si O O O O O O Si Si O O O Si Si Si Si O O O O O O Si Si O O O O Hf O O Hf Hf O O Hf O O O O O Hf Hf O O Hf Hf O O Hf O O O O O Hf O O O Hf Hf Hf O O Hf O O O Hf O O O O O O O O Hf O Hf Hf Hf Hf O O O O O O O O Hf Hf Hf Hf O O O O O O Ge V O O Ge V O O O O", "tags": "1001111100110100100000001010110110011001000101000001100100111100111110012212212222211111122211212111212122211212122211221122112121112212122211111111111111111", "positions_angstrom": [[5.581, 5.305, 9.851], [6.033, 1.217, 6.259], [3.886, 8.082, 8.575], [2.089, 5.999, 12.976], [1.151, 1.239, 11.864], [10.095, 6.832, 11.361], [10.21, 0.458, 9.752], [6.964, 4.587, 10.172], [4.447, 2.524, 7.985], [1.002, 2.716, 5.222], [2.992, 2.945, 12.328], [7.421, 2.138, 10.941], [8.086, 0.843, 7.945], [1.398, 7.902, 9.65], [3.244, 1.565, 8.515], [6.092, 9.52, 7.791], [1.064, 4.934, 12.262], [9.304, 9.105, 7.994], [6.905, 5.936, 5.987], [1.547, 9.244, 5.826], [5.449, 5.414, 8.238], [9.769, 4.477, 8.455], [0.288, 3.91, 7.354], [2.596, 6.413, 5.949], [6.435, 0.175, 12.315], [10.462, 9.365, 5.547], [7.862, 10.086, 10.159], [6.982, 0.121, 6.961], [3.588, 5.384, 12.932], [4.41, 4.45, 10.596], [2.14, 1.703, 5.837], [9.095, 4.228, 11.581], [4.138, 4.067, 12.163], [4.805, 9.402, 8.762], [7.857, 9.764, 5.893], [8.913, 3.275, 9.123], [2.108, 7.337, 12.054], [8.753, 5.523, 7.764], [1.642, 5.239, 5.351], [2.683, 1.58, 11.583], [5.622, 3.816, 6.086], [9.032, 7.354, 5.93], [8.516, 5.862, 6.2], [7.71, 0.624, 11.404], [4.952, 2.414, 6.435], [10.478, 0.277, 11.377], [9.152, 8.893, 6.358], [4.192, 6.049, 5.929], [2.104, 0.169, 5.285], [2.278, 7.878, 5.244], [9.487, 4.816, 5.339], [2.841, 1.861, 10.01], [0.395, 9.27, 11.667], [5.515, 5.344, 6.602], [2.284, 7.912, 8.326], [5.171, 9.554, 10.325], [2.138, 6.531, 7.504], [2.01, 1.713, 7.473], [8.922, 10.369, 8.948], [0.859, 7.839, 11.165], [10.337, 5.223, 11.25], [8.092, 3.524, 10.497], [3.814, 0.082, 8.353], [1.738, 9.137, 7.429], [0.18, 5.049, 9.667], [9.118, 0.631, 12.188], [5.69, 6.743, 10.64], [3.707, 0.397, 12.06], [5.003, 9.974, 11.858], [0.465, 4.179, 5.764], [3.65, 2.209, 5.487], [5.43, 3.398, 12.854], [7.18, 10.914, 22.814], [1.932, 3.903, 22.831], [4.756, 10.917, 17.589], [1.932, 10.908, 22.819], [4.375, 7.4, 22.88], [2.089, 9.313, 18.814], [5.804, 3.903, 21.339], [9.619, 3.907, 22.877], [7.179, 3.91, 22.807], [0.559, 10.908, 21.347], [9.621, 7.41, 22.871], [5.971, 7.218, 19.036], [8.686, 5.845, 15.285], [1.0, 1.462, 16.936], [3.542, 6.063, 17.55], [4.707, 4.124, 17.382], [7.289, 5.705, 18.793], [1.932, 7.41, 22.829], [4.375, 3.898, 22.875], [0.561, 3.909, 21.356], [1.987, 5.438, 18.773], [0.53, 10.79, 14.737], [9.944, 5.658, 21.062], [6.553, 9.898, 14.731], [1.968, 9.156, 20.867], [8.582, 1.22, 17.644], [8.307, 3.917, 18.193], [0.726, 10.812, 19.282], [7.216, 9.157, 20.862], [9.57, 1.302, 15.928], [9.943, 9.159, 21.056], [1.391, 7.405, 19.067], [1.971, 5.66, 20.874], [8.474, 9.158, 22.444], [3.224, 2.15, 22.452], [7.225, 2.165, 18.67], [4.229, 3.637, 15.513], [7.218, 5.666, 20.858], [9.603, 4.824, 16.898], [4.375, 10.9, 22.878], [8.846, 6.406, 17.916], [9.621, 10.908, 22.87], [8.471, 2.158, 22.441], [7.215, 2.159, 20.856], [3.924, 7.688, 15.601], [5.987, 11.083, 19.201], [9.943, 2.161, 21.057], [4.688, 2.151, 21.056], [3.952, 8.93, 18.127], [5.923, 4.032, 19.154], [4.693, 5.654, 21.064], [3.224, 9.15, 22.453], [5.765, 1.228, 14.669], [5.255, 7.7, 17.106], [8.471, 5.658, 22.444], [1.648, 2.085, 18.757], [5.806, 10.904, 21.345], [5.686, 2.278, 17.284], [3.075, 3.622, 18.401], [7.542, 8.072, 12.218], [1.968, 2.163, 20.868], [4.692, 9.152, 21.062], [6.42, 5.988, 13.346], [7.181, 7.409, 22.823], [9.588, 3.21, 15.711], [0.562, 7.409, 21.352], [5.81, 7.404, 21.35], [3.227, 5.651, 22.458], [2.192, 7.144, 16.157], [3.469, 10.967, 15.928], [0.986, 5.571, 17.022], [1.536, 9.056, 16.744], [1.617, 6.409, 14.449], [8.268, 10.551, 14.965], [3.134, 0.743, 18.717], [1.791, 10.685, 15.88], [6.162, 7.296, 12.274], [6.638, 7.605, 15.292], [6.151, 5.69, 16.875], [5.525, 2.945, 14.563], [7.044, 5.859, 15.11], [6.836, 4.066, 15.015], [0.647, 3.904, 19.181], [5.055, 8.687, 12.867], [5.985, 9.608, 16.621]]}, "run_times": ["melt and quench of 2 cells with the learned potential PET-MAD, 64 runs (157 atoms): 1,964 to 4,456 s each on 4 vCPUs (AMD EPYC, Intel Xeon).", "r²SCAN relaxation, 128 runs (157 atoms): 90 to 927 s each on 16 vCPUs (AMD EPYC, Intel Xeon).", "HSE06 single point, 4 runs (157 atoms): 409 to 701 s each on 16 vCPUs (AMD EPYC)."]}